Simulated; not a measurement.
{"formula": "MoSi2", "space_group": "P6_222", "property": "point defect", "of": {"defect": "Ga on Si's site"}, "method": {"name": "r²SCAN supercell at one k-point, searched from several starting structures in PBEsol, corrected for its size, and set against HSE06's band edges, with the energies of the states that are stable or nearly so from a larger supercell of 162 atoms", "program": "VASP 6.6.1, with our DFT code for the band edges and the permittivity, and pydefect 0.10.1 for the correction", "known_error": "Twenty-four acceptors' levels were 0.26 eV from measured ones on average, and mostly too deep; formation energies were 0.5 eV off for Schottky and Frenkel pairs, nearly all in halides, and a like calculation of neutral oxygen vacancies was 0.8 eV off; those tests had no larger supercell, with which 21 acceptors' error fell from 0.22 to 0.16 eV."}, "notes": ["Charges from +1 to −1 were calculated, in a supercell of 72 atoms whose images lie 10.3 Å apart. There, at one mean-value k-point, away from Γ, VASP relaxed eight defect structures with PBEsol, and then, with r²SCAN, the best at each charge that the defect held. A relaxation stops, often at its first step in the second functional, once it is predicted to gain under 4 meV more in the first or 8 meV in the second, and that gain is counted. One that runs out of steps may have up to 50 meV left. The size correction (after Kumagai and Oba) uses a static permittivity of 47 to 55 by axis.", "Only the nearest neighbours are listed, so longer bonds may be left out.", "The remaining notes are on the crystal's structure and ground state.", "A real form can lie above another if it is made at high pressure or temperature. DFT can also misrank two forms, as r²SCAN puts rutile above anatase, and hcp Co above bcc.", "In an intermetallic compound, boride, carbide or silicide of a transition metal, the gap in r²SCAN can be too wide as well as too narrow."], "caution": "Some of these results are doubtful; see the notes after them.", "structure": {"cell": {"a": 4.584, "c": 6.576}, "sites": [["Mo", "3c", 0.5, 0, 0], ["Si", "6i", 0.1639, 0.3278, 0]], "relaxed_in": "r²SCAN", "starting_structure": "a calculated one from the Materials Project"}, "values": {"host_band_gap_eV": 0.54, "stable_charges": [0, -1], "transition_levels": [{"charges": "0/-1", "above_valence_band_eV": 0.0, "below_conduction_band_eV": 0.54, "kind": "shallow acceptor"}], "formation_energy_with_fermi_level_at_valence_band_top_eV": {"0": -0.2, "-1": -0.19}, "formation_energy_with_fermi_level_in_mid_gap_eV": -0.46, "growth_for_these_energies": {"favours_the_defect": "most", "chemical_potentials_from_elements_at_0_K_eV": {"Ga": -0.13, "Si": -0.49}, "in_equilibrium_with": ["solid MoGa₄ (structure by analogy)", "solid Mo₅Si₃ from the Materials Project"]}}, "ground_state": {"method": "r²SCAN", "program": "our DFT code", "energy_above_hull_meV_per_atom": 30, "magnetic_order": "none"}, "notes_on_the_results": {"notes": ["Its formation energy is below zero at every Fermi level, so either the crystal takes up this defect in bulk, or a competing phase that would limit it isn't listed.", "Aligned by the mean electrostatic potential, HSE06's valence-band top lies 0.21 eV below r²SCAN's, and its conduction-band bottom 0.17 eV above r²SCAN's, whose gap is 0.16 eV with the supercell's settings. Unless it is said below, a deep level stays put while those edges move, so its depth changes by that edge's shift.", "With r²SCAN, VASP also relaxed the states that are stable or nearly so in a larger supercell, of 162 atoms whose images lie 13.2 Å apart, and corrected them likewise. That changed their energies by +0.01 eV at −1. The results include those changes, while the structures and any other state's energy are the first cell's. Counting from the valence-band top, the first cell alone gave (0/−1) shallow, under 0.01 eV from the valence-band top by a hydrogen-like model.", "The level (0/−1) is shallow: no deeper state of its hole was found by a search that began in PBEsol, and a hydrogen-like model with a calculated band mass of 0.49 free-electron masses binds it by under 0.01 eV.", "At a charge of −1, it has 5 Si at 2.56 to 2.67 Å and 5 Mo at 2.60 to 2.71 Å, where Si had 5 Si at 2.55 to 2.67 Å and 5 Mo at 2.57 to 2.67 Å.", "The remaining notes are on the crystal's structure and ground state.", "The crystal lies 30 meV per atom above another structure of this formula, a measured one (COD 1010282) in space group I4/mmm."]}, "run_times": {"this_property": ["Our DFT code, r²SCAN single point (9 atoms, 100 k-points): 3 s on 4 vCPUs (Intel Xeon 6975P-C).", "Our DFT code, HSE06 single point with band energies (9 atoms, 144 k-points, bands at 1 k-point): 24 s on 16 vCPUs (AMD EPYC).", "Our DFT code, r²SCAN single point with band energies (9 atoms, 245 k-points, bands at 4 k-points): 6 s on 4 vCPUs (AMD EPYC).", "Our DFT code, r²SCAN DFPT Γ-point phonons, permittivity and Born charges with their ground state (9 atoms, 384 k-points, 1,152-point k-mesh for the density and further k-points of its own for the field's response): 2.8 min on 4 vCPUs (Intel Xeon Platinum 8488C).", "pydefect, finite-size charge corrections, 8 runs: 1 to 2 s each on 4 vCPUs (AMD EPYC), summing to 15 s.", "Its runs, timed or not, include those on the perfect crystal, and any on an element, but not those behind its hull of competing phases."]}}